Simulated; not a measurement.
{"formula": "Y2Cu5Zn12", "space_group": "R-3m", "property": "plasma frequency and Fermi velocity", "method": {"name": "r²SCAN", "program": "The DFT code and BoltzTraP2 26.3.1", "known_error": "In our tests on 28 metals, its plasma frequencies missed the measured ones by 13% in the median and were mostly too high, most of all in the magnets Fe and FeSn, at 1.7 and 2.6 times the measured."}, "notes": ["BoltzTraP2 interpolated the bands from 1794 irreducible k-points. The sums over the Fermi surface are at 300 K, without spin–orbit coupling. The plasma frequency is Drude's, unscreened. All electrons are taken to have one mean free path λ, which isn't calculated. Correlations that make electrons heavier are left out."], "structure": {"cell": {"a": 8.727, "c": 12.762}, "sites": [["Y", "6c", 0, 0, 0.3368], ["Cu", "6c", 0, 0, 0.1005], ["Cu", "9d", 0.5, 0, 0.5], ["Zn", "18f", 0.2899, 0, 0], ["Zn", "18h", 0.1652, 0.8348, 0.1808]], "relaxed_in": "r²SCAN", "starting_structure": "a calculated one from the Alexandria database"}, "values": {"plasma_frequency_eV": 4.64, "rms_fermi_velocity_1e5_m_per_s": 6.04, "resistivity_times_mean_free_path_1e-16_ohm_m2": 14.9, "lowest_plasma_frequency_eV": 4.32, "highest_plasma_frequency_eV": 5.21, "resistivity_times_mean_free_path_along_best_axis_1e-16_ohm_m2": 11.8, "resistivity_times_mean_free_path_along_worst_axis_1e-16_ohm_m2": 17.1}, "ground_state": {"method": "r²SCAN", "program": "dft", "energy_above_hull_meV_per_atom": 5, "magnetic_order": "none"}, "notes_on_the_results": {"notes": ["The plasma frequency is 4.32 eV in the ab plane and 5.21 along c, with a root mean square of 4.64. On their own k-mesh, these sums have 0.33 states per eV and atom at the Fermi level.", "The resistivity times λ is 17.1 × 10⁻¹⁶ Ω m² in the ab plane and 11.8 along c, with a harmonic mean of 14.9."]}, "run_times": {"this_property": ["r²SCAN single point with band energies, 10 runs (19 atoms, 175 k-points): from 11 s (bands at 44 k-points) to 1.8 min (bands at 897 k-points) on 16 vCPUs (AMD EPYC), summing to 8.2 min.", "BoltzTraP2, band interpolation and Boltzmann transport, 5 runs (19 atoms): from 5 s (6 bands, 44 irreducible k-points) to 31 s (7 bands, 1,794 irreducible k-points) on 4 vCPUs (AMD EPYC), summing to 58 s.", "Together these used 2.3 vCPU-hours."]}}